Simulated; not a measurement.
{"formula": "CuIn3Se5", "space_group": "P1", "property": "relaxed structure and formation energy", "method": {"name": "r²SCAN+rVV10", "program": "dft", "known_error": "On compounds with a large volume per atom in our tests, it missed measured formation enthalpies by 0.06 eV per atom and volumes by 1.7% on average. Its competing phases and elements may have used any of our builds. Put on one zero, their energies agreed within 0.13 meV per atom in nine of ten, but about one magnetic run in fifty ended in another state."}, "notes": ["A learned potential took the relaxation's first steps, and DFT finished it. No distortion of lower symmetry was looked for, except any that an order of spins or orbitals brings, so the crystal may be unstable against one.", "The hull is built from a list of measured and predicted phases of these elements, in the same method. Most of those were relaxed by a learned potential and then loosely by DFT, which in a few left the potential's cell as it was.", "In our tests the cohesive energies of 22 transition metals missed by 0.4 eV per atom on average, and a compound carries its elements' errors in proportion.", "A label such as In1 counts that element's sites, in the structure's order.", "The formation energy is relative to fcc Cu, fcc In and trigonal Se.", "Our list of phases has no other structure of this formula, so none was compared.", "The relaxed crystal is itself among the listed phases, one from the Materials Project.", "r²SCAN+rVV10 puts Cu's and Ag's filled d levels too high, so such a compound's gap is typically 0.6 to 1.1 eV too narrow, and can close."], "caution": "Some of these results are doubtful; see the notes after them.", "values": {"formation_energy_eV_per_atom": -0.611, "energy_above_hull_meV_per_atom": 4, "cohesive_energy_eV_per_atom": 3.45, "band_gap_eV": 0.55, "gap_is_direct": true, "least_direct_gap_eV": 0.55, "density_g_per_cm3": 5.55, "volume_Å3_per_atom": 26.67, "magnetic_order": "none", "dimensions_of_bonding": 3, "is_polar": true, "nearest_neighbours_Å": {"Cu–Se": 2.39, "In–Se": 2.57}, "neighbours": {"Cu": "4 Se at 2.39 to 2.49 Å [CuSe₄ tetrahedron, angles 103 to 117°]", "In1, In2 and In3": "4 Se at 2.57 to 2.67 Å [InSe₄ tetrahedron, angles 101 to 120°]", "Se1, Se4 and Se5": "1 Cu at 2.39 to 2.42 Å and 2 In at 2.57 to 2.58 Å", "Se2": "3 In (1 at 2.62 and 2 at 2.64 Å)", "Se3": "1 Cu at 2.49 Å and 3 In (2 at 2.66 and 1 at 2.67 Å)"}, "shortest_distances_of_other_pairs_Å": {"Cu–In": 3.87, "In–In": 3.94}, "lowest_mixture_of_other_formulas": [{"formula": "CuIn5Se8", "space_group": "C2", "share_of_atoms": 0.778, "formation_energy_eV_per_atom": -0.638, "structure_is_by_analogy": true}, {"formula": "CuInSe2", "space_group": "I-42d", "share_of_atoms": 0.222, "formation_energy_eV_per_atom": -0.537, "structure_is_from": "the Materials Project"}], "energy_above_that_mixture_meV_per_atom": 4}, "measured": ["Measured on CuIn3Se5 (ordered vacancy compound): band gap 1.21 eV.", "Measured on CuIn3Se5 (phase not stated): band gap 1.23 eV."], "structure": {"cell": {"a": 5.736, "b": 7.06, "c": 7.08, "alpha": 80.2, "beta": 66.19, "gamma": 66.24}, "sites": [["Cu", "1a", 0, 0, 0], ["In", "1a", 0.4312, 0.3665, 0.8015], ["In", "1a", 0.6547, 0.5809, 0.1975], ["In", "1a", 0.8395, 0.8003, 0.5813], ["Se", "1a", 0.0921, 0.2536, 0.1195], ["Se", "1a", 0.2747, 0.4571, 0.484], ["Se", "1a", 0.4509, 0.7052, 0.9007], ["Se", "1a", 0.6509, 0.9188, 0.2889], ["Se", "1a", 0.9229, 0.0933, 0.683]], "relaxed_in": "r²SCAN+rVV10", "before_relaxation": {"source": "a calculated one from the Materials Project", "space_group": "P1", "cell": {"a": 5.792, "b": 7.12, "c": 7.14, "alpha": 80.23, "beta": 66.15, "gamma": 66.22}, "sites": [["Cu", "1a", 0, 0, 0], ["In", "1a", 0.4284, 0.3684, 0.803], ["In", "1a", 0.6525, 0.5825, 0.1977], ["In", "1a", 0.8366, 0.8009, 0.5831], ["Se", "1a", 0.0874, 0.2566, 0.1158], ["Se", "1a", 0.275, 0.4624, 0.4864], ["Se", "1a", 0.4513, 0.7048, 0.9012], ["Se", "1a", 0.6577, 0.9153, 0.2882], ["Se", "1a", 0.9149, 0.0929, 0.6879]]}}, "notes_on_the_results": {"notes": ["With a gap as narrow as this crystal's, r²SCAN+rVV10 can put the wrong valley lowest, as it does in Ge.", "Through its 4 Se, Cu shares corners with 9 In. Through its 4 Se, each In shares corners with 3 Cu and 6 In (In–Se–In 100 to 107°).", "No moments survive from a start with parallel spins.", "The band gap is direct, at Γ."]}, "run_times": {"relaxation_and_ground_state": ["The learned potential PET-MAD, first guess at the structure, which DFT may not use (9 atoms): 12 s on 4 vCPUs (AMD EPYC).", "r²SCAN+rVV10 single point, 2 runs (9 atoms): 9 s (48 k-points, spin-polarised) and 15 s (210 k-points) on 16 vCPUs.", "r²SCAN+rVV10 single point (9 atoms, 256 k-points): 52 s on 4 vCPUs (Intel Xeon 6975P-C).", "r²SCAN+rVV10 relaxation (9 atoms, 80 k-points, 5 steps): 4 s on one H100 GPU.", "r²SCAN+rVV10 single point with band energies, 2 runs (9 atoms, 120 k-points): 10 s (bands at 15 k-points) and 21 s (bands at 314 k-points) on 16 vCPUs (AMD EPYC).", "r²SCAN+rVV10 single point with band energies (9 atoms, 120 k-points, bands at 7 k-points): 37 s on 4 vCPUs (Intel Xeon 6975P-C).", "r²SCAN+rVV10 single point with band energies (9 atoms, 120 k-points, bands at 8 k-points): 3 s on one H100 GPU.", "Together these used 21 vCPU-minutes and 7 s of an H100."]}}